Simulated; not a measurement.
{"formula": "YbHAt", "space_group": "P4/nmm", "property": "electric field gradients and quadrupole couplings", "method": {"name": "r²SCAN+rVV10", "program": "dft", "known_error": "In our tests on 74 crystals, 83 quadrupole couplings of various elements lay typically 10% from the measured ones, and within 25% four times in five, though small ones can be far off."}, "notes": ["The gradients are for atoms at rest. Vzz is the tensor's principal value of largest size. A coupling is the size of eQVzz/h, for the isotope's tabulated quadrupole moment Q (Stone, IAEA, INDC(NDS)-0833, 2021).", "Spin–orbit coupling is left out, which can move the gradients at and beside Yb and At. In our tests it moved some heavy elements' by next to nothing, and Bi's in Bi₂Se₃ by over half.", "We haven't compared a gradient at At with measurement, so the known error doesn't cover it.", "Our tests had no ²H.", "The remaining notes are on the crystal's structure and ground state.", "Nearly all the compounds of At from which the hull is built are copies of like elements' compounds, so a missing competing phase is likelier than usual.", "r²SCAN puts ytterbium's filled 4f states too high, so the real gap may be much wider than r²SCAN's.", "The ground state's two gaps alone don't show whether spin–orbit coupling has inverted the bands.", "With spin–orbit coupling a gap in r²SCAN+rVV10 is usually too narrow, unless the bands are inverted, so it needn't be nearer the real one than the gap without."], "caution": "The crystal's structure or ground state is in some doubt; see the notes after the results.", "structure": {"origin_choice": 2, "cell": {"a": 4.013, "c": 8.939}, "sites": [["Yb", "2c", 0.25, 0.25, 0.1262], ["H", "2a", 0.75, 0.25, 0], ["At", "2c", 0.25, 0.25, 0.6839]], "relaxed_in": "r²SCAN+rVV10", "starting_structure": "a guess, made by putting other elements into another crystal's structure, with its cell estimated from like compounds, by learned potentials and a fit to DFT's volumes"}, "values": {"sites": {"Yb": {"Vzz_1e21_V_per_m2": null}, "H": {"Vzz_1e21_V_per_m2": -0.1, "asymmetry": 0.0, "Vzz_axis": "along c", "isotope": "2H", "quadrupole_coupling_size_MHz": 0.0069, "highest_NQR_line_MHz": 0.0052}, "At": {"Vzz_1e21_V_per_m2": 8.71, "asymmetry": 0.0}}}, "ground_state": {"method": "r²SCAN+rVV10", "program": "dft", "energy_above_hull_meV_per_atom": 0, "magnetic_order": "none"}, "notes_on_the_results": {"notes": ["In 10²¹ V/m², Vzz comes out as +8.03 (asymmetry 0.00) at Yb. That isn't given as a value, since the f shell may be partly filled, and this calculation can't be relied on for which of its orbitals are filled.", "The remaining notes are on the crystal's structure and ground state.", "One compound that might be among its lowest competing phases, Yb₆At₁₃ (structure by analogy, space group P-1, with 38 atoms in its primitive cell), went uncalculated, so the energy above the hull may be too low.", "r²SCAN binds trivalent Yb too weakly, by about 0.6 eV for each Yb atom beyond its usual error, and divalent YbCl₂ by 0.4, in our tests against measurement. Spin–orbit coupling, left out unless a result names it, is strong in At. In our r²SCAN tests it raised four astatides' formation energies by 0.2 eV per At atom, lowered KAtF₄'s by as much, and narrowed the astatides' gaps by up to 0.9 eV."]}, "run_times": {"this_property": ["r²SCAN+rVV10 single point with electric field gradients (6 atoms, 294 k-points): 33 s on 4 vCPUs (Intel Xeon)."]}}